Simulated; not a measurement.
{"formula": "La2Pd3CuGe4", "space_group": "P-4m2", "property": "orbital make-up of the electronic states", "method": {"name": "r²SCAN, with Löwdin's projections of the states", "program": "our DFT code", "known_error": "In our tests on 61 crystals, our DFT code and VASP agreed within 0.05 eV on a centre and 1 point on a share nine times in ten, but another choice of orbitals often changes a share by 10 to 60% of itself, and typically moves a centre by 0.1 eV, or by 0.3 for an early metal's d and 0.7 for a metal's p."}, "notes": ["Our DFT code projects the states on free atoms' orbitals, made orthogonal by Löwdin's method, and our own script averages over energy, so counts and shares are approximate.", "A shell's centre is the mean energy of the middle 80% of its filled states, over all its element's atoms, and its marks are the means around their 10% and 90% points. Its count includes its share of the bonds, so a formally empty shell has one too.", "Energies are from the Fermi level, and states are counted down to −12 eV, or −17 for La 5d, Ge 4s and Ge 4p. A shell may have gaps between its marks, so its centre is a mean and needn't be a level. Weight in a distant band can pull a mark far out, and the centre too.", "Densities of states are of both spins, and are converged to about 5%, except beside narrow peaks and in dips. Those at the Fermi level are averaged over about 0.1 eV, so beside a steep edge they take in its tail.", "The rest of the states lies in shells that aren't named, such as most elements' outer s, or in no orbital, as between the atoms. Most metals' empty p shells aren't projected on, so their neighbours' counts and shares take in part of that weight.", "The d shell of La is wide enough to take in part of the neighbours' states, so its weight in the filled states and at the Fermi level can be too high.", "The f shell of La is empty in the free atom, so its count is mixed in from other states, and its weight in the filled states and at the Fermi level depends much on the projection."], "values": {"filled_shells": {"La 5d": {"electrons_per_atom": 2.1, "centre_eV": -2.48, "lower_mark_eV": -7.7, "upper_mark_eV": -0.3}, "La 4f": {"electrons_per_atom": 0.2, "centre_eV": -1.86, "lower_mark_eV": -5.3, "upper_mark_eV": -0.2}, "Pd 4d": {"electrons_per_atom": 9.2, "centre_eV": -3.69, "lower_mark_eV": -5.2, "upper_mark_eV": -2.0}, "Cu 3d": {"electrons_per_atom": 9.7, "centre_eV": -3.09, "lower_mark_eV": -4.0, "upper_mark_eV": -2.2}, "Ge 4s": {"electrons_per_atom": 1.4, "centre_eV": -8.69, "lower_mark_eV": -10.3, "upper_mark_eV": -2.8}, "Ge 4p": {"electrons_per_atom": 2.9, "centre_eV": -3.01, "lower_mark_eV": -5.7, "upper_mark_eV": -0.5}}, "states_at_the_fermi_level_per_eV_per_atom": 0.44, "mean_states_per_eV_per_atom_in_ranges_from_the_fermi_level": {"−1.5 to 0 eV": 0.59, "−0.3 to 0 eV": 0.51, "0 to 0.3 eV": 0.4, "0 to 1.5 eV": 0.34}, "shares_at_the_fermi_level_percent": {"Ge 4p": 37, "La 5d": 27, "Pd 4d": 16, "Ge 4s": 5, "La 4f": 4, "Cu 3d": 3, "the rest": 6}, "states_at_the_fermi_level_per_eV_per_atom_of_its_element": {"La 5d": 0.59, "La 4f": 0.095, "Pd 4d": 0.24, "Cu 3d": 0.13, "Ge 4s": 0.059, "Ge 4p": 0.41}}, "structure": {"cell": {"a": 4.354, "c": 10.137}, "sites": [["La", "2g", 0, 0.5, 0.248], ["Pd", "1a", 0, 0, 0], ["Pd", "2g", 0, 0.5, 0.6261], ["Cu", "1b", 0.5, 0.5, 0], ["Ge", "1c", 0.5, 0.5, 0.5], ["Ge", "1d", 0, 0, 0.5], ["Ge", "2g", 0, 0.5, 0.8735]], "relaxed_in": "r²SCAN", "starting_structure": "a calculated one from the Alexandria database"}, "ground_state": {"method": "r²SCAN", "program": "our DFT code", "energy_above_hull_meV_per_atom": 16, "magnetic_order": "none"}, "notes_on_the_results": {"notes": ["Within 1.5 eV of the Fermi level the density of states, per eV and atom and averaged over about 0.1 eV, is highest (0.69) at −1.25 eV. Within 1.5 eV of the Fermi level it is lowest (0.22) at +1.15 eV."]}, "run_times": {"this_property": ["Our DFT code, r²SCAN single point with density of states (10 atoms, 256 k-points, 1,575-point k-mesh for the density of states): 33 s on 16 vCPUs (AMD EPYC)."]}}